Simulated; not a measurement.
{"formula": "KPa(AsO4)2", "space_group": "P-3m1", "property": "refractive index and optical absorption", "method": {"name": "r²SCAN by independent particles, moved to HSE06's gap, without excitons, local fields, phonons or spin–orbit coupling", "program": "dft", "known_error": "In our tests on 54 crystals with direct gaps over 1.2 eV, it missed the refractive index measured below the gap by 3% on average, while Abbe numbers were about a quarter too high, and absorption near the edge was often only half the measured."}, "notes": ["If p, d or f levels of Pa form a band edge, spin–orbit coupling mixes them, which can brighten a weak or forbidden transition, though not one that parity forbids. r²SCAN misplaces the f levels of Pa, so the transitions from or to them are unreliable.", "The onsets share the error of HSE06's gap. In our three tests on gaps that end in an empty f level, HSE06 without spin–orbit coupling lay 0 to 1.1 eV above the measured optical gap.", "The remaining notes are on the crystal's structure and ground state.", "Few compounds of Pa have been made, so a missing competing phase is likelier than usual.", "Where empty 5f levels set the gap, that in r²SCAN can be far narrower than a hybrid functional's, and we haven't tested it against measurement.", "With spin–orbit coupling a gap in r²SCAN is usually too narrow, so it needn't be nearer the real one than the gap without."], "caution": "Some of these results are doubtful; see the notes after them.", "values": {"refractive_index_at_long_wavelengths": 1.71, "electronic_permittivity": 2.93, "refractive_index_at_589_nm": 1.74, "refractive_index_at_589_nm_by_polarisation": {"across c": 1.71, "along c": 1.79}, "birefringence_at_long_wavelengths": 0.067, "birefringence_at_589_nm": 0.07, "abbe_number": 38, "onset_of_direct_absorption_at_1_per_μm_eV": 4.99, "onset_above_band_gap_eV": 0.5, "onset_of_direct_absorption_at_10_per_μm_eV": 5.48, "direct_absorption_at_589_nm_per_μm": 0, "efficiency_of_an_ideal_solar_cell_0.5_μm_thick_by_direct_absorption_percent": 0.0}, "structure": {"cell": {"a": 5.655, "c": 7.505}, "sites": [["K", "1a", 0, 0, 0], ["Pa", "1b", 0, 0, 0.5], ["As", "2d", "1/3", "2/3", 0.2303], ["O", "2d", "1/3", "2/3", 0.0138], ["O", "6i", 0.1741, 0.8259, 0.3246]], "relaxed_in": "r²SCAN", "starting_structure": "a calculated one from the Alexandria database"}, "ground_state": {"method": "r²SCAN", "program": "dft", "energy_above_hull_meV_per_atom": 19, "magnetic_order": "none"}, "notes_on_the_results": {"notes": ["Every transition is moved up by 1.59 eV, which makes the least direct gap 4.53 eV, as in HSE06. The band gap in HSE06 is 4.49 eV, and without phonons nothing is absorbed between the two.", "The transition across r²SCAN's least direct gap, at Γ, is forbidden or nearly so: its Kane energy 2|p|²/m is under 0.01 eV. No transition at that point up to 3.0 eV higher has a mean Kane energy of 1 eV.", "Direct absorption that is under 1 per μm, but can still matter in a thick piece, begins at the least direct gap of 4.53 eV.", "The polarisations' onsets lie close together: their spread, from where one reaches 1 per μm to where all do, is 0.02 eV.", "Up to 12 eV, the mean ε₂, smoothed by 0.1 eV, has peaks of 2.0 at 6.3 eV, 2.7 at 7.7 eV, 2.6 at 9.2 eV and 4.0 at 11.4 eV.", "Spin–orbit coupling, which is left out, narrows the least direct gap by 0.13 eV, and may move the onsets by as much."]}, "run_times": {"this_property": ["HSE06 single point with band energies (12 atoms, 48 k-points, bands at 4 k-points): 50 s on 16 vCPUs (Intel Xeon).", "r²SCAN single point with independent-particle optics (12 atoms, 100 k-points, 105 bands, k·p interpolation between the k-points): 28 s on 4 vCPUs (Intel Xeon).", "r²SCAN single point with independent-particle optics (12 atoms, 100 k-points, 1 k-point for the optics, 33 empty bands): 20 s on 4 vCPUs (Intel Xeon).", "Together these used 17 vCPU-minutes."]}}